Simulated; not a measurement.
{"formula": "BiCu2F8", "space_group": "I422", "property": "magnetic moments under pressure", "method": {"name": "r²SCAN, from cells of slightly less and more volume with the shape and atoms relaxed, at 0 K", "program": "dft", "known_error": "In our tests of r²SCAN on three strongly magnetic metals, the net moment's fall with pressure was within 12% of the measured one in two of them, but three times too small in YFe₂, and in 29 crystals whose d ln m/d ln V was 1 or more, another meta-GGA found no magnetic order in half, and typically differed by a factor of two in the rest."}, "notes": ["The values leave out spin–orbit coupling.", "The remaining notes are on the crystal's structure and ground state.", "Without a U, r²SCAN can turn an insulating oxide or halide with moments into a metal.", "r²SCAN can give a metal moments that are too large, or that the real one lacks, and can choose the wrong order."], "caution": "Some of these results are doubtful; see the notes after them.", "structure": {"cell": {"a": 5.418, "c": 10.357}, "sites": [["Bi", "2a", 0, 0, 0], ["Cu", "4d", 0, 0.5, 0.25], ["F", "16k", 0.158, 0.3163, 0.8724]], "relaxed_in": "r²SCAN", "starting_structure": "a calculated one from the Alexandria database"}, "values": {"log_moment_slope_with_log_volume": -0.43, "hydrostatic_bulk_modulus_GPa": 37.5}, "ground_state": {"method": "r²SCAN", "program": "dft", "energy_above_hull_meV_per_atom": 77, "magnetic_order": "ferromagnetic"}, "notes_on_the_results": {"notes": ["With 2% less and more volume (steps of 0.02 in ln V), and the shape and atoms relaxed, in the same magnetic order, the pressure changes by +0.79 and −0.71 GPa, which is a bulk modulus of 37.5 GPa. Each 1% of volume changes a by 0.49% and c by 0.02%.", "The integral of the spin density's size, which is 0.11 μB per atom, changes by +0.92% when squeezed and by −0.80% when stretched, so d ln m/d ln V is −0.43. The net moment doesn't change.", "Its elastic constants didn't settle whether the structure is mechanically stable, and these results are for it with its symmetry kept.", "The remaining notes are on the crystal's structure and ground state.", "The ground state's Fermi level lies about 0.4 eV below a gap of about 0.7 eV, with 1 hole between them for every 11 atoms."]}, "run_times": {"this_property": ["r²SCAN relaxation in a fixed cell, 5 runs (11 atoms, 600 k-points, spin-polarised): from 22 s (1 step) to 34 s (3 steps) on 16 vCPUs (AMD EPYC), summing to 2.3 min."]}}